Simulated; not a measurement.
{"formula": "TiNb3N4", "space_group": "Pm-3m", "property": "core-level shift in X-ray photoemission", "of": {"line": "Ti 2p", "reference": "titanium, in space group 194"}, "method": {"name": "r²SCAN without spin–orbit coupling, with a core electron lifted to the Fermi level on one atom in a supercell of 64 atoms, and the valence electrons relaxed (ΔSCF). Our own script subtracts the reference crystal's result", "program": "VASP 6.6.1", "known_error": "In our tests on 43 lines of metals it missed the measured shifts by 0.3 eV on average, and Pd's and Pt's in intermetallics were about 0.6 too high."}, "notes": ["A positive shift is a higher binding energy than the reference's. The initial-state part is from the level's depth in the ground state, and the screening part is positive where the hole is screened less well than in the reference. Satellites, vibrations and surfaces are left out.", "The level's depth is from the crystal's own cell, and the screening part from two runs of the supercell with the same settings, with the hole and without. There the hole's atom is a species of its own, and the others may have softer PAW files.", "The reference was calculated at its measured structure."], "values": {"binding_energy_from_the_fermi_level_eV": 454.69, "binding_energy_shift_eV": 0.89, "initial_state_part_eV": 1.17, "screening_part_eV": -0.28, "counted_from": "the Fermi level", "reference_counted_from": "the Fermi level"}, "structure": {"cell": {"a": 4.373}, "sites": [["Ti", "1a", 0, 0, 0], ["Nb", "3c", 0, 0.5, 0.5], ["N", "1b", 0.5, 0.5, 0.5], ["N", "3d", 0.5, 0, 0]], "relaxed_in": "r²SCAN", "starting_structure": "an ordered model of a disordered alloy, made by putting other elements into a structure from the Materials Project or the Crystallography Open Database and relaxing it with the learned potential PET-OMat"}, "ground_state": {"method": "r²SCAN", "program": "our DFT code", "energy_above_hull_meV_per_atom": 178, "magnetic_order": "none"}, "run_times": {"this_property": ["VASP, r²SCAN ground state with its core levels, 2 runs: 36 s (8 atoms, 11×11×11 k-mesh) and 37 s (2 atoms, 6,776 k-points) on 16 vCPUs (AMD EPYC).", "VASP, r²SCAN ΔSCF core-level binding energy from a ground state and a core-hole run, 2 runs: 8.3 min (36 atoms, 4×4×4 k-mesh) and 9.9 min (64 atoms, 32 k-points) on 16 vCPUs (AMD EPYC).", "Together these used 5.2 vCPU-hours.", "Its runs, timed or not, include those on its reference."]}}